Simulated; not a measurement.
{"formula": "Hf3ZrO8", "space_group": "P1", "property": "surface energy and band edges", "of": {"face": "(1 0 0)", "terminations": ["2 O, with HfZr at 0.99 Å, 2 O at 1.98 Å and 2 O at 2.37 Å beneath it as cut", "2 O, with 2 Hf at 1.00 Å, 2 O at 1.97 Å and 2 O at 2.36 Å beneath it as cut"]}, "method": {"name": "r²SCAN on a slab", "program": "dft"}, "notes": ["The cut breaks 11.3 Hf–O (2.03 Å) and 3.8 Zr–O (2.04 Å) bonds per nm², for the two new faces together.", "The slab's two sides differ, so its energy and stress are their means, and any pair of numbers is in the order of the terminations.", "The slab is bare and stoichiometric. A learned potential (PET-OMat) chose its cut.", "The values leave out spin–orbit coupling.", "The remaining notes are on the crystal's structure and ground state.", "The gap in r²SCAN is typically 20 to 30% too narrow, by our tests."], "caution": "Some of these results are doubtful; see the notes after them.", "structure": {"cell": {"a": 5.041, "b": 5.069, "c": 5.256, "alpha": 90.09, "beta": 90.01, "gamma": 90.15}, "sites": [["Hf", "1a", 0, 0, 0], ["Hf", "1a", 0, 0.5007, 0.4353], ["Hf", "1a", 0.5346, 0.5004, 0.9356], ["Zr", "1a", 0.5329, 0.0008, 0.4989], ["O", "1a", 0.1954, 0.1417, 0.3358], ["O", "1a", 0.2008, 0.6429, 0.1035], ["O", "1a", 0.3369, 0.1406, 0.8374], ["O", "1a", 0.3373, 0.6371, 0.6027], ["O", "1a", 0.7301, 0.2514, 0.1981], ["O", "1a", 0.7312, 0.7498, 0.2353], ["O", "1a", 0.8069, 0.2504, 0.7001], ["O", "1a", 0.8076, 0.7491, 0.7367]], "relaxed_in": "r²SCAN", "starting_structure": "an ordered model of a disordered alloy, made by putting other elements into a structure from the Materials Project or the Crystallography Open Database and relaxing it with the learned potential PET-OMat", "slab": {"atoms": 48, "thickness_A": 20.2, "surface_cell": {"a": 5.07, "b": 5.26, "gamma": 90.1}}}, "values": {"mean_surface_energy_J_per_m2": null, "ionisation_energy_eV": null, "electron_affinity_eV": null}, "ground_state": {"method": "r²SCAN", "program": "dft", "energy_above_hull_meV_per_atom": 20, "magnetic_order": "none"}, "notes_on_the_results": {"notes": ["As cut, the slab has an electric field inside, from a polar cut or from charge that passes between its sides, and it wasn't relaxed. Another termination of this face needn't have one. Such a field tilts a slab's levels, and makes its energy depend on its thickness. So its figures are unreliable, and none is given as a value."], "on_the_method": {"known_error": "None applies, since it gives no value."}}, "run_times": {"this_property": ["The learned potential PET-OMat, first guess at the structure, which DFT may not use (12 atoms): 9 s on 4 vCPUs (Intel Xeon).", "The learned potential PET-OMat, screening and relaxations of candidate slabs, 6 runs (at most 128 atoms): from 92 s (1 face) to 3.4 min (12 faces) on 16 vCPUs, summing to 12 min.", "r²SCAN single point, 24 runs: from 20 s (36 atoms, 16 k-points, cell with vacuum) to 17 min (144 atoms, 40 k-points, cell with vacuum) on 16 vCPUs (AMD EPYC), summing to 84 min.", "r²SCAN single point, 10 runs: from 10 s (12 atoms, 80 k-points) to 55 s (24 atoms, 54 k-points) on 4 vCPUs, summing to 3.6 min.", "r²SCAN relaxation in a fixed cell, 2 runs (12 k-points, cell with vacuum): 30 s (36 atoms, 6 steps) and 85 s (60 atoms, 8 steps) on 16 vCPUs (AMD EPYC).", "r²SCAN single point with band energies (60 atoms, 12 k-points, bands at 29 k-points, cell with vacuum): 79 s on 16 vCPUs (AMD EPYC).", "r²SCAN single point with band energies, 2 runs (12 atoms, bands at 1 k-point): 8 s (36 k-points) and 9 s (48 k-points) on 4 vCPUs (AMD EPYC).", "HSE06 single point with band energies (12 atoms, 36 k-points, bands at 2 k-points): 36 s on 16 vCPUs (AMD EPYC).", "HSE06 single point (36 atoms, 6 k-points, cell with vacuum): 8.5 min on 16 vCPUs (AMD EPYC).", "Together these used 29 vCPU-hours.", "These runs were for 10 cuts of its faces together."]}}